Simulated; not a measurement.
{"formula": "Y2Co12P7", "space_group": "P-6", "property": "electric field gradients and quadrupole couplings", "method": {"name": "r²SCAN", "program": "dft", "known_error": "In our tests on 74 crystals, none a known magnet or with a U, 83 quadrupole couplings lay typically 10% from the measured ones, but small ones can be far off, and in four salts with nearly degenerate d orbitals Fe's Mössbauer splittings were mostly 1.6 to 3 times too large."}, "notes": ["The gradients are for atoms at rest. Vzz is the tensor's principal value of largest size. A coupling is the size of eQVzz/h, for the isotope's tabulated quadrupole moment Q (Stone, IAEA, INDC(NDS)-0833, 2021). A site's number counts its element's sites in the structure's order.", "The gradients are those of the magnetic state, whose order, uneven filling of the orbitals or slight distortion can give a site a gradient or an asymmetry that the structure's symmetry forbids. Where it makes a site's atoms differ, the largest is given. An NQR line leaves out the hyperfine field of that order, which would split it.", "The remaining notes are on the crystal's structure and ground state.", "r²SCAN can give a metal moments that are too large, or that the real one lacks, and can choose the wrong order."], "caution": "Some of these results are doubtful; see the notes after them.", "values": {"sites": {"Y1": {"Vzz_1e21_V_per_m2": -0.33, "asymmetry": 0.0}, "Y2": {"Vzz_1e21_V_per_m2": -1.26, "asymmetry": 0.0}, "Co1": {"Vzz_1e21_V_per_m2": -2.65, "asymmetry": 0.48, "Vzz_axis": "at right angles to c", "isotope": "59Co", "quadrupole_coupling_size_MHz": 27.0, "highest_NQR_line_MHz": 5.64}, "Co2": {"Vzz_1e21_V_per_m2": -2.15, "asymmetry": 0.45, "Vzz_axis": "at right angles to c (towards a neighbouring P)", "isotope": "59Co", "quadrupole_coupling_size_MHz": 21.8, "highest_NQR_line_MHz": 4.58}, "Co3": {"Vzz_1e21_V_per_m2": 2.12, "asymmetry": 0.92, "Vzz_axis": "at right angles to c (towards a neighbouring P)", "isotope": "59Co", "quadrupole_coupling_size_MHz": 21.6, "highest_NQR_line_MHz": 4.2}, "Co4": {"Vzz_1e21_V_per_m2": -5.2, "asymmetry": 0.75, "Vzz_axis": "at right angles to c (towards a neighbouring P)", "isotope": "59Co", "quadrupole_coupling_size_MHz": 52.8, "highest_NQR_line_MHz": 10.6}, "P1": {"Vzz_1e21_V_per_m2": 4.57, "asymmetry": 0.0}, "P2": {"Vzz_1e21_V_per_m2": -2.4, "asymmetry": 0.16}, "P3": {"Vzz_1e21_V_per_m2": 0.5, "asymmetry": 0.92}}}, "structure": {"cell": {"a": 8.904, "c": 3.633}, "sites": [["Y", "1a", 0, 0, 0], ["Y", "1d", "1/3", "2/3", 0.5], ["Co", "3j", 0.0943, 0.393, 0], ["Co", "3j", 0.3933, 0.2144, 0], ["Co", "3k", 0.05, 0.7652, 0.5], ["Co", "3k", 0.5474, 0.1214, 0.5], ["P", "1e", "2/3", "1/3", 0], ["P", "3j", 0.0779, 0.6346, 0], ["P", "3k", 0.2632, 0.0421, 0.5]], "relaxed_in": "r²SCAN", "starting_structure": "a calculated one from the Materials Cloud three-dimensional crystals database, as copied in the data set Massive Atomic Diversity"}, "ground_state": {"method": "r²SCAN", "program": "dft", "energy_above_hull_meV_per_atom": 0, "magnetic_order": "ferromagnetic"}, "notes_on_the_results": {"notes": ["By Löwdin's projections, Co1's d orbitals hold 7.97 electrons, and dxy + dx²−y² − (dxz + dyz)/2 − dz² is −0.02, with z along the axis of Vzz; Co2's d orbitals hold 8.01 electrons, and dxy + dx²−y² − (dxz + dyz)/2 − dz² is −0.01, with z along the axis of Vzz; Co4's d orbitals hold 7.87 electrons, and dxy + dx²−y² − (dxz + dyz)/2 − dz² is −0.10, with z along the axis of Vzz. These counts move charge from anions to cations, so they compare only between sites with like neighbours, and to about 0.03 electron. A positive imbalance makes Vzz more positive, but uneven p orbitals, which aren't counted, often outweigh it.", "At Y1, Y2, P1, P2 and P3, a coarser mesh of k-points may change the gradient by up to a quarter, or by 0.04 × 10²¹ V/m² where it is small.", "Where the asymmetry is near 1, Vzz's sign and axis say little."]}, "run_times": {"this_property": ["r²SCAN single point with electric field gradients, 2 runs (21 atoms, spin-polarised): 2.2 min (504 k-points) and 2.6 min (882 k-points) on 16 vCPUs (AMD EPYC).", "r²SCAN single point (21 atoms, 504 k-points, spin-polarised): 2.0 min on 16 vCPUs (AMD EPYC).", "Together these used 1.8 vCPU-hours."]}}